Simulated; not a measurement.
{"series": "Binding of L, with a charge of 0, to give Ni(II) with 3 × L, at a net charge of +2", "what_changes": "the ligand L", "about": "These values are gathered from the members' own records, and the series may have further members that aren't given here. A pair of members is compared in the methods that have both. The methods disagree on it if two put it in opposite orders, each by more than any stated margin, and it's otherwise too close to tell if one is within that margin. Signs are counted likewise. A percentage is null where the mean size is within the margin. Agreement between methods doesn't show that they're right.", "quantities": [{"quantity": "log₁₀ K of binding, with 12 outer waters", "methods_and_checks": ["Single points in def2-TZVPD and SMD water, with any CCSD(T) in a local approximation (DLPNO) and near its basis limit, on B3LYP-D4's structures and vibrations of the lowest forms that a learned potential proposed, at 25 °C. Any CCSD(T) has ωB97M-V's outer waters. All methods share their arrangements, which scatter by about 6 kJ/mol a solute, so small differences between members may be chance. Against 553 binding constants that were measured, or follow from measured constants, ωB97M-V's values with 12 outer waters were 2.5 powers of ten off on average (50% of their mean size), with a mean error of +1.8. The other methods' average misses were: PBE0-D3(BJ) 3.3, r²SCAN-D4 2.9, CCSD(T) 2.5 (on 131). Between like-charged cases that differ only in the ion or the ligand, the 2741 changes were off by 67% of their measured mean size, and 92% of the 1754 of a power of ten or more had the right sign. Within one oxidation state, the 2708 changes were off by 67% of their measured mean size, and 92% of the 1736 of a power of ten or more had the right sign. The check of ωB97M-V, whose marks were 2 powers of ten, 50% and 85%, was missed."], "members": [{"member": "ammonia, as NH₃", "note": "[Ni(NH₃)₂(H₂O)₄]²⁺ + NH₃ ⇌ [Ni(NH₃)₃(H₂O)₃]²⁺ + H₂O.", "ωB97M-V": 2.8, "PBE0-D3(BJ)": 3.4, "r²SCAN-D4": 3.5}, {"member": "ethylenediamine, as C₂H₈N₂", "note": "[Ni(C₂H₈N₂)₂(H₂O)₂]²⁺ + C₂H₈N₂ ⇌ [Ni(C₂H₈N₂)₃]²⁺ + 2 H₂O. Its record lists a doubt.", "ωB97M-V": 4.6, "PBE0-D3(BJ)": 4.4, "r²SCAN-D4": 2.3}, {"member": "hydroxylamine, as NH₂OH", "note": "[Ni(NH₂OH)₂(H₂O)₄]²⁺ + NH₂OH ⇌ [Ni(NH₂OH)₃(H₂O)₃]²⁺ + H₂O.", "ωB97M-V": 3.5, "PBE0-D3(BJ)": 2.8, "r²SCAN-D4": 3.7}, {"member": "imidazole, as C₃H₄N₂", "note": "[Ni(C₃H₄N₂)₂(H₂O)₄]²⁺ + C₃H₄N₂ ⇌ [Ni(C₃H₄N₂)₃(H₂O)₃]²⁺ + H₂O.", "ωB97M-V": 2.5, "PBE0-D3(BJ)": 2.2, "r²SCAN-D4": 2.3}], "agreement": {"margin": 0.5, "all methods": {"on_each_member's_sign": {"agree": 4, "disagree": 0}, "on_each_pair's_order": {"agree": 1, "disagree": 3, "too_close_to_tell": 2}}, "PBE0-D3(BJ) against ωB97M-V": {"on_each_member's_sign": {"agree": 4, "disagree": 0}, "on_each_pair's_order": {"agree": 4, "disagree": 1, "too_close_to_tell": 1}, "mean_difference": -0.15, "mean_absolute_difference_as_percent_of_the_mean_size": 13.4, "mean_absolute_difference_in_changes_between_members_as_percent_of_their_mean_size": 57.1}, "r²SCAN-D4 against ωB97M-V": {"on_each_member's_sign": {"agree": 4, "disagree": 0}, "on_each_pair's_order": {"agree": 1, "disagree": 2, "too_close_to_tell": 3}, "mean_difference": -0.4, "mean_absolute_difference_as_percent_of_the_mean_size": 25.4, "mean_absolute_difference_in_changes_between_members_as_percent_of_their_mean_size": 134.3}}}, {"quantity": "log₁₀ K of binding, with no outer waters", "methods_and_checks": ["Single points in def2-TZVPD and SMD water, with any CCSD(T) in a local approximation (DLPNO) and near its basis limit, on B3LYP-D4's structures and vibrations of the lowest forms that a learned potential proposed, at 25 °C. Each species' form was chosen by ωB97M-V, allowing for outer waters, and so needn't be its lowest without them, or in another method. Against 553 binding constants that were measured, or follow from measured constants, ωB97M-V's values with no outer waters were 9.3 powers of ten off on average (185% of their mean size), with a mean error of +9.3. The other methods' average misses were: PBE0-D3(BJ) 10.0, r²SCAN-D4 10.1, LC-ωPBE-D3(BJ) 10.4, CCSD(T) 9.1 (on 188). Between like-charged cases that differ only in the ion or the ligand, the 2741 changes were off by 121% of their measured mean size, and 93% of the 1754 of a power of ten or more had the right sign. Within one oxidation state, the 2708 changes were off by 120% of their measured mean size, and 93% of the 1736 of a power of ten or more had the right sign. The check of ωB97M-V, whose marks were 2 powers of ten, 50% and 85%, was missed."], "members": [{"member": "ammonia, as NH₃", "note": "[Ni(NH₃)₂(H₂O)₄]²⁺ + NH₃ ⇌ [Ni(NH₃)₃(H₂O)₃]²⁺ + H₂O.", "ωB97M-V": 4.0, "PBE0-D3(BJ)": 4.8, "r²SCAN-D4": 4.3, "LC-ωPBE-D3(BJ)": 5.1}, {"member": "ethylenediamine, as C₂H₈N₂", "note": "[Ni(C₂H₈N₂)₂(H₂O)₂]²⁺ + C₂H₈N₂ ⇌ [Ni(C₂H₈N₂)₃]²⁺ + 2 H₂O. Its record lists a doubt.", "ωB97M-V": 9.4, "PBE0-D3(BJ)": 10.4, "r²SCAN-D4": 9.3, "LC-ωPBE-D3(BJ)": 11.8}, {"member": "hydroxylamine, as NH₂OH", "note": "[Ni(NH₂OH)₂(H₂O)₄]²⁺ + NH₂OH ⇌ [Ni(NH₂OH)₃(H₂O)₃]²⁺ + H₂O.", "ωB97M-V": 2.6, "PBE0-D3(BJ)": 3.0, "r²SCAN-D4": 3.2, "LC-ωPBE-D3(BJ)": 3.4}, {"member": "imidazole, as C₃H₄N₂", "note": "[Ni(C₃H₄N₂)₂(H₂O)₄]²⁺ + C₃H₄N₂ ⇌ [Ni(C₃H₄N₂)₃(H₂O)₃]²⁺ + H₂O.", "ωB97M-V": 2.2, "PBE0-D3(BJ)": 2.1, "r²SCAN-D4": 1.9, "LC-ωPBE-D3(BJ)": 2.9}], "agreement": {"margin": 0.5, "all methods": {"on_each_member's_sign": {"agree": 4, "disagree": 0}, "on_each_pair's_order": {"agree": 5, "disagree": 0, "too_close_to_tell": 1}}, "PBE0-D3(BJ) against ωB97M-V": {"on_each_member's_sign": {"agree": 4, "disagree": 0}, "on_each_pair's_order": {"agree": 5, "disagree": 0, "too_close_to_tell": 1}, "mean_difference": 0.525, "mean_absolute_difference_as_percent_of_the_mean_size": 12.6, "mean_absolute_difference_in_changes_between_members_as_percent_of_their_mean_size": 16.1}, "r²SCAN-D4 against ωB97M-V": {"on_each_member's_sign": {"agree": 4, "disagree": 0}, "on_each_pair's_order": {"agree": 5, "disagree": 0, "too_close_to_tell": 1}, "mean_difference": 0.125, "mean_absolute_difference_as_percent_of_the_mean_size": 7.1, "mean_absolute_difference_in_changes_between_members_as_percent_of_their_mean_size": 13.5}, "LC-ωPBE-D3(BJ) against ωB97M-V": {"on_each_member's_sign": {"agree": 4, "disagree": 0}, "on_each_pair's_order": {"agree": 5, "disagree": 0, "too_close_to_tell": 1}, "mean_difference": 1.25, "mean_absolute_difference_as_percent_of_the_mean_size": 27.5, "mean_absolute_difference_in_changes_between_members_as_percent_of_their_mean_size": 23.5}}}, {"quantity": "the product's shortest bond from the centre to that ligand, in Å", "methods_and_checks": ["B3LYP-D4 in C-PCM water, with no outer waters. Each species' form was chosen by ωB97M-V, allowing for outer waters, and so needn't be its lowest without them, or in another method."], "members": [{"member": "ammonia, as NH₃", "note": "In [Ni(NH₃)₃(H₂O)₃]²⁺.", "B3LYP-D4": 2.091}, {"member": "ethylenediamine, as C₂H₈N₂", "note": "In [Ni(C₂H₈N₂)₃]²⁺.", "B3LYP-D4": 2.147}, {"member": "hydroxylamine, as NH₂OH", "note": "In [Ni(NH₂OH)₃(H₂O)₃]²⁺.", "B3LYP-D4": 2.09}, {"member": "imidazole, as C₃H₄N₂", "note": "In [Ni(C₃H₄N₂)₃(H₂O)₃]²⁺.", "B3LYP-D4": 2.061}]}]}